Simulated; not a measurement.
{"formula": "Y2Ir5InSi2", "space_group": "P4/mbm", "property": "optical response and colour of a metal", "method": {"name": "r²SCAN", "program": "dft", "known_error": "In our tests on 21 metals, its reflectance near 633 nm missed the measured one by 4 percentage points in the median, but by 19 to 28 in copper, TiN and AuAl₂, and in an earlier test by 38 in VN."}, "notes": ["The spectrum is that of independent particles, without local fields or spin–orbit coupling. The free electrons' damping isn't calculated, but taken as 0.1 eV. The transitions between bands are smeared by 0.1 eV, and their lifetimes, which would smooth peaks and dips, are left out.", "A reflectance is a flat surface's at normal incidence, and the colour is that of its mirror reflection in daylight. They and ε are means over polarisations. The film is free-standing and has that mean ε, and the sunlight is AM1.5G. The sphere is far smaller than the wavelength, and a value for a range is a mean over photon energy.", "The lowest plasmon is taken as the first energy at which ε₁ rises through zero with an ε₂ under 2, or under 5 if that zero is sharp. The strongest peak of energy loss can lie far higher. Over 8 eV ε₁ often grazes zero, so the plasmon can be many eV wide, and another zero could have counted. Its energy hasn't been tested against measurement."], "caution": "Some of these results are doubtful; see the notes after them.", "values": {"unscreened_plasma_energy_of_free_electrons_eV": 3.96, "least_unscreened_plasma_energy_over_polarisations_eV": 1.86, "polarisation_of_plasmon_and_onset": "along c", "lowest_plasmon_eV": 18.54, "interband_onset_eV": null, "reflectance_percent": {"450 nm": 43, "550 nm": 55, "633 nm": 57, "650 nm": 58}, "permittivity_at_633_nm": {"ε1": 2.7, "ε2": 14}, "interband_ε2": {"0.5 eV": 45, "0.75 eV": 38, "1 eV": 28, "1.25 eV": 20, "1.5 eV": 18, "2 eV": 14, "3 eV": 11, "5 eV": 9.2}, "colour_CIELAB": {"L*": 79, "a*": -2, "b*": 11, "C*": 11}, "sunlight_absorbed_by_an_opaque_piece_percent": 43, "daylight_through_a_10_nm_film_percent": 29, "width_of_hyperbolic_range_eV": 0.0, "absorption_of_a_small_sphere_in_water_um2_per_um3": {"400 to 700 nm": 18, "700 to 1350 nm": 3.7}, "mean_interband_ε2_from_800_to_2500_nm": 29}, "structure": {"cell": {"a": 9.736, "c": 3.536}, "sites": [["Y", "4g", 0.1762, 0.6762, 0], ["Ir", "2c", 0, 0.5, 0.5], ["Ir", "8j", 0.0687, 0.2181, 0.5], ["In", "2a", 0, 0, 0], ["Si", "4g", 0.378, 0.878, 0]], "relaxed_in": "r²SCAN", "starting_structure": "a calculated one from the Alexandria database"}, "ground_state": {"method": "r²SCAN", "program": "dft", "energy_above_hull_meV_per_atom": 52, "magnetic_order": "none"}, "notes_on_the_results": {"notes": ["The free electrons' plasma energy is 3.96 eV (1.9 across c and 6.3 along c). The plasmon is given for light polarised along c, where the crystal conducts best. That polarisation's ε₁ first rises through zero at 2.73 eV, but with an ε₂ of 5.8 that is too damped to count as a plasmon. The lowest zero that is sharp, or has little loss, is the plasmon at 18.54 eV.", "For light polarised along c, the ε₂ of the transitions between bands is already over 1 at 0.3 eV, the lowest energy that is looked at, so no onset is given. A clear window, in which it stays under 1 just above the plasmon, is looked for only where the plasmon lies under 5 eV.", "At 633 nm, by axis, ε is 10 + 18i across c and −13 + 7.4i along c. Depending on the polarisation, it reflects 47% across c and 78% along c, a contrast of 31 points.", "The absorption of a small sphere of it in water has no strong, clear peak between 0.5 and 5 eV, but rises to 39 μm² per μm³ by 5 eV. The sphere's plasmon needs ε₁ near −3.5 and a small ε₂.", "From 0.49 eV to 2.73 eV, ε₁ is negative for one polarisation and positive for another, and that is the widest of several such stretches. But to count as hyperbolic it has to be larger in size than ε₂ in both, and no such range is 0.05 eV wide. Within that stretch it comes nearest at 1.24 eV, where ε is 14 + 20i across c and −44 + 24i along c.", "Its free electrons move almost only along one direction. Such a metal often opens a gap by a Peierls distortion, which needs a larger cell or less symmetry than the relaxation allows."]}, "run_times": {"this_property": ["r²SCAN single point with independent-particle optics (20 atoms, 192 k-points, 96-point k-mesh for the optics, 304 bands, k·p interpolation between the k-points): 6.1 min on 4 vCPUs (Intel Xeon)."]}}